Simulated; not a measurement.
{"formula": "C2H9AgN2O2", "space_group": "P2_1/c", "property": "refractive index and optical absorption", "method": {"name": "r²SCAN+rVV10 by independent particles, moved to HSE06's gap, without excitons, local fields, phonons or spin–orbit coupling", "program": "dft", "known_error": "In our tests on 54 crystals with direct gaps over 1.2 eV, it missed the refractive index measured below the gap by 3% on average, while Abbe numbers were about a quarter too high, and absorption near the edge was often only half the measured."}, "notes": ["Local fields would lower the index and the absorption most for light polarised perpendicular to its chains.", "The remaining notes are on the crystal's structure and ground state.", "r²SCAN+rVV10 puts Cu's and Ag's filled d levels too high, so such a compound's gap is typically 0.6 to 1.1 eV too narrow, and can close."], "structure": {"cell": {"a": 8.006, "b": 12.323, "c": 5.849, "beta": 107.82}, "sites": [["Ag", "4e", 0.1232, 0.2308, 0.2672], ["C", "4e", 0.314, 0.5985, 0.3736], ["C", "4e", 0.4434, 0.6497, 0.5914], ["O", "4e", 0.1652, 0.5712, 0.3894], ["O", "4e", 0.3566, 0.5878, 0.1844], ["N", "4e", 0.0289, 0.6257, 0.7832], ["N", "4e", 0.2786, 0.0884, 0.309], ["H", "4e", 0.0465, 0.057, 0.7327], ["H", "4e", 0.0883, 0.6183, 0.6511], ["H", "4e", 0.1265, 0.6212, 0.944], ["H", "4e", 0.2239, 0.0382, 0.1665], ["H", "4e", 0.2862, 0.0435, 0.4591], ["H", "4e", 0.4167, 0.737, 0.5874], ["H", "4e", 0.4059, 0.1008, 0.3103], ["H", "4e", 0.4213, 0.1388, 0.9091], ["H", "4e", 0.4279, 0.6175, 0.7573]], "relaxed_in": "r²SCAN+rVV10", "starting_structure": "a calculated one from the Materials Project"}, "values": {"refractive_index_at_long_wavelengths": 1.68, "electronic_permittivity": 2.82, "refractive_index_at_589_nm": 1.71, "refractive_index_at_589_nm_by_polarisation": {"along b": 1.63, "at 34° from a": 1.68, "at 17° from c": 1.8}, "birefringence_at_long_wavelengths": 0.149, "birefringence_at_589_nm": 0.168, "abbe_number": 37, "onset_of_direct_absorption_at_1_per_μm_eV": 5.36, "onset_above_band_gap_eV": 0.84, "onset_of_direct_absorption_at_10_per_μm_eV": 5.47, "direct_absorption_at_589_nm_per_μm": 0, "efficiency_of_an_ideal_solar_cell_0.5_μm_thick_by_direct_absorption_percent": 0.0}, "ground_state": {"method": "r²SCAN+rVV10", "program": "dft", "energy_above_hull_meV_per_atom": 71, "magnetic_order": "none"}, "notes_on_the_results": {"notes": ["Every transition is moved up by 1.14 eV, which makes the least direct gap 4.52 eV, as in HSE06. That is also its band gap.", "The transition across r²SCAN+rVV10's least direct gap, at Γ, is forbidden or nearly so: its Kane energy 2|p|²/m is under 0.01 eV. The first transition at that point whose mean Kane energy is 1 eV or more lies 0.98 eV higher.", "Direct absorption that is under 1 per μm, but can still matter in a thick piece, begins at the least direct gap of 4.52 eV.", "Some polarisation reaches 1 per μm at 5.10 eV, and at 5.58 eV all of them do, a spread of 0.48 eV. The first polarisation lies at 3° from c and the last perpendicular to the bc plane, 87° apart. In between, the strongest absorption falls back to 1.1 per μm, at 5.32 eV.", "Up to 12 eV, the mean ε₂, smoothed by 0.1 eV, has 5 peaks, of which the lowest in energy and the most prominent are 3.0 at 5.6 eV, 2.9 at 8.1 eV, 2.8 at 8.7 eV and 2.3 at 10.2 eV.", "The onsets share the error of HSE06's gap. In our tests on crystals other than halides to which it gave 4 to 6 eV, HSE06 missed 14 measured band gaps by 0.4 eV on average, nearly always too narrow, and 28 edges of absorption by as much, either way."]}, "run_times": {"this_property": ["HSE06 single point with band energies (64 atoms, 12 k-points, bands at 3 k-points): 46 s on 16 vCPUs (Intel Xeon).", "r²SCAN+rVV10 single point with independent-particle optics (64 atoms, 40 k-points, 258 bands, k·p interpolation between the k-points): 52 s on 16 vCPUs (AMD EPYC).", "r²SCAN+rVV10 single point with independent-particle optics (64 atoms, 40 k-points, 1 k-point for the optics, 86 empty bands): 41 s on 16 vCPUs (Intel Xeon).", "Together these used 37 vCPU-minutes."]}}